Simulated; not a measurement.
{"formula": "SrRh3P2", "space_group": "C2/m", "property": "electric field gradients and quadrupole couplings", "method": {"name": "r²SCAN", "program": "dft", "known_error": "In our tests on 74 crystals, 83 quadrupole couplings of various elements lay typically 10% from the measured ones, and within 25% four times in five, though small ones can be far off."}, "notes": ["The gradients are for atoms at rest. Vzz is the tensor's principal value of largest size. A coupling is the size of eQVzz/h, for the isotope's tabulated quadrupole moment Q (Stone, IAEA, INDC(NDS)-0833, 2021). A site's number counts its element's sites in the structure's order."], "caution": "Some of these results are doubtful; see the notes after them.", "structure": {"cell": {"a": 15.928, "b": 3.9, "c": 9.808, "beta": 107.46}, "sites": [["Sr", "2a", 0, 0, 0], ["Sr", "4i", 0.1565, 0, 0.6961], ["Rh", "2d", 0, 0.5, 0.5], ["Rh", "4i", 0.0422, 0, 0.3263], ["Rh", "4i", 0.2203, 0, 0.3995], ["Rh", "4i", 0.3205, 0, 0.0386], ["Rh", "4i", 0.3682, 0, 0.7875], ["P", "4i", 0.197, 0, 0.1299], ["P", "4i", 0.3616, 0, 0.5518], ["P", "4i", 0.4645, 0, 0.226]], "relaxed_in": "r²SCAN", "starting_structure": "a calculated one from the Alexandria database"}, "values": {"sites": {"Sr1": {"Vzz_1e21_V_per_m2": -6.77, "asymmetry": 0.2, "Vzz_axis": "at 43° to its shortest bond (to P)", "isotope": "87Sr", "quadrupole_coupling_size_MHz": 49.9, "highest_NQR_line_MHz": 8.29}, "Sr2": {"Vzz_1e21_V_per_m2": -3.57, "asymmetry": 0.07, "Vzz_axis": "along a (towards a neighbouring Rh)", "isotope": "87Sr", "quadrupole_coupling_size_MHz": 26.4, "highest_NQR_line_MHz": 4.39}, "Rh1": {"Vzz_1e21_V_per_m2": 2.88, "asymmetry": 0.66}, "Rh2": {"Vzz_1e21_V_per_m2": -2.01, "asymmetry": 0.17}, "Rh3": {"Vzz_1e21_V_per_m2": -2.41, "asymmetry": 0.25}, "Rh4": {"Vzz_1e21_V_per_m2": -4.24, "asymmetry": 0.49}, "Rh5": {"Vzz_1e21_V_per_m2": -4.78, "asymmetry": 0.74}, "P1": {"Vzz_1e21_V_per_m2": -2.45, "asymmetry": 0.9}, "P2": {"Vzz_1e21_V_per_m2": 2.45, "asymmetry": 0.76}, "P3": {"Vzz_1e21_V_per_m2": -2.61, "asymmetry": 0.47}}}, "ground_state": {"method": "r²SCAN", "program": "dft", "energy_above_hull_meV_per_atom": 68, "magnetic_order": "none"}, "notes_on_the_results": {"notes": ["At Rh1, Rh2, Rh3, Rh4, Rh5, P1, P2 and P3, a coarser mesh of k-points may change the gradient by up to a quarter, or by 0.04 × 10²¹ V/m² where it is small.", "Where the asymmetry is near 1, Vzz's sign and axis say little."]}, "run_times": {"this_property": ["r²SCAN single point with electric field gradients, 2 runs (18 atoms): 14 s (375 k-points) and 59 s (768 k-points) on 16 vCPUs."]}}